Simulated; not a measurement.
{"material": "amorphous SiO₂/largely crystalline HfO₂ with an oxide layer of 50% Ce and 50% Cs, at 3.6×10¹⁴ cations/cm²", "family": "thinner and thicker dipole layers between amorphous silica and largely crystalline hafnia", "design": {"dopant": "Ce", "codopant": "Cs", "share": 50, "cations": 4}, "added_cations_1e14_per_cm2": {"Ce": 1.81, "Cs": 1.81}, "method": "Learned potentials made this structure. NEP89 quenched the two films, and PET-MAD relaxed them, and then, with every mass set to 25 u, melted the middle of the stack at 5000 K, held it at 3200 K for 4.5 ps, cooled it to 1400 K in 9 ps and then to 100 K, and relaxed it. r²SCAN at 500 eV (PAW, Γ point, dipole correction) then relaxed it for up to 12 steps, towards 0.12 eV/Å. Atoms tagged 0 stayed where the potentials put them, and those tagged 2 moved as one body. The undoped stacks' and crystalline oxides' values were calculated beforehand in the DFT code, with the same PAW files. A threshold shift is the vacuum step of a blank, which is the same stack with a layer of HfO₂, less this stack's. The blank's layer has as many cations as this one. What HSE06 adds to the blank is taken from a blank with eight. No cell was tested for whether bonds still join the silica to the hafnia.", "check_against_measurements": "At this dose the method failed its check. With La, Al and Y, mean shifts from the blank were 0.165 V off, where predicting no shift gives 0.166, though the three came out in the measured order. From the stack with no layer, which wasn't the check's zero, they were 0.05 V off. The measured values were interpolated or scaled from other doses, and the other elements and quantities are unchecked at this one. No measured shift was compared for Ce. No measured shift was compared for Cs.", "limits": "There is no silicon channel, gate metal or fixed charge, and the layer was put at the interface by hand. The potentials have no explicit long-range electrostatics. PET-MAD's energies favour large dipoles more than r²SCAN's do, so it probably exaggerates differences between layers. The slab's free faces can set its gap. The melt's height is fixed by an assumed volume for each oxide, which the added thickness mostly repeats.", "note": "This is one small glass. Its step scatters from glass to glass by 0.6 to 1.2 V, depending on the layer, so only the mean of many is a prediction. A state's shares are as the DFT code divides it among the atoms, and another division would give other shares.", "zero_of_the_shifts": "The blank only adds HfO₂ to HfO₂, which should shift nothing, yet its vacuum step lies 0.21 ± 0.05 V from that of the stack with no layer, for an unknown cause. So the zero of these shifts is unsure by about that much, and those from the blank were mostly more negative than the measured ones.", "threshold_shift_of_all_cells_V": {"mean": -0.886, "standard_error": 0.075, "cells": 119, "mean_from_the_stack_with_no_layer": -0.658}, "r2SCAN": {"vacuum_step_hafnia_less_silica_eV": -0.97, "slab_gap_eV": 1.825, "highest_filled_state_shares": {"O": 0.93, "Si": 0.05, "Hf": 0.0, "Ce": 0.0, "Cs": 0.02}, "lowest_empty_state_shares": {"O": 0.04, "Si": 0.0, "Hf": 0.0, "Ce": 0.96, "Cs": 0.0}, "threshold_shift_V": -0.427, "largest_force_left_eV_per_angstrom": 0.1, "dopants": {"Ce": {"effective_coordination_number": 3.85, "oxygen_bond_angstrom": 2.141, "share_of_its_oxygens_on_Si": 0.38, "share_of_its_oxygens_on_Hf": 0.62}, "Cs": {"effective_coordination_number": 7.03, "oxygen_bond_angstrom": 3.175, "share_of_its_oxygens_on_Si": 0.54, "share_of_its_oxygens_on_Hf": 0.46}}, "Si_O_Si_bridges": 46, "oxygens_on_one_Si": 4, "O_O_bonds": 0}, "structure_from_the_learned_potentials": {"cell_angstrom": [10.5, 10.5, 28.0], "elements": "O Si Si Si O O O Si O O O Si Si O Si O Si Si Si O Si O O Si O O O Si Si O O O O O Si O O Si O O Si O O O O Si O O Si O O O O Si O Si O O O Si Si O O Si O O O O O O O O O O O O O O O Hf O O O Hf O O O Hf O O Hf O Hf O O O O Hf O O O Hf O O Hf O O Hf Hf Hf O O O Hf O Hf O O O O O Hf Hf Hf Hf O O O Hf Hf O O Hf O O O Hf Hf Hf O Hf O O O O Ce O Ce O Cs Cs O O", "tags": "001111000001101110010001101001100011101001111100110101001111100011011110122121111112121212212111211222211221211221212212121221111222122211212221111111111", "positions_angstrom": [[3.377, 3.662, 5.752], [4.443, 4.417, 6.736], [7.159, 6.583, 8.908], [4.402, 2.391, 12.264], [7.644, 7.128, 12.048], [1.577, 6.753, 11.736], [4.053, 10.207, 8.2], [3.452, 9.07, 7.198], [10.32, 10.194, 5.565], [0.429, 7.787, 6.848], [9.6, 4.135, 7.063], [3.434, 9.276, 11.877], [4.646, 0.394, 9.51], [0.727, 4.237, 5.108], [4.831, 4.904, 13.723], [3.567, 1.608, 9.504], [0.85, 8.073, 11.108], [1.226, 7.245, 8.197], [0.24, 4.218, 8.182], [4.304, 3.387, 13.562], [5.361, 7.169, 6.68], [0.87, 9.965, 8.02], [9.397, 2.346, 5.074], [8.335, 8.27, 11.106], [0.89, 1.211, 9.871], [4.699, 8.564, 6.293], [8.153, 2.056, 10.671], [9.644, 3.925, 5.476], [10.428, 0.563, 8.695], [1.836, 9.332, 11.436], [9.015, 0.04, 9.302], [4.219, 6.012, 6.613], [7.773, 5.666, 7.708], [6.551, 6.678, 5.688], [2.238, 1.954, 10.405], [4.733, 3.366, 10.956], [9.994, 3.761, 9.558], [0.819, 9.331, 6.52], [5.556, 1.334, 12.618], [2.749, 7.837, 8.035], [1.814, 3.294, 5.954], [8.182, 7.678, 9.582], [2.867, 1.747, 11.936], [3.566, 9.548, 13.446], [6.177, 5.119, 12.815], [3.177, 6.417, 11.643], [6.019, 4.172, 6.343], [0.948, 5.666, 8.293], [7.733, 0.572, 10.194], [6.264, 0.65, 9.451], [9.992, 1.498, 7.442], [9.866, 8.409, 11.665], [1.41, 1.772, 5.544], [3.738, 4.073, 9.842], [2.364, 9.515, 6.069], [7.235, 5.285, 6.198], [3.624, 5.851, 13.114], [2.208, 3.552, 10.143], [0.619, 7.85, 9.55], [9.313, 3.248, 10.99], [7.199, 5.587, 11.649], [4.112, 3.984, 8.26], [5.928, 7.349, 8.208], [10.37, 1.303, 5.86], [6.593, 5.681, 10.138], [10.275, 2.747, 12.117], [1.483, 3.366, 7.552], [7.642, 9.776, 11.287], [4.373, 10.109, 10.879], [8.423, 4.54, 11.582], [3.615, 5.614, 10.333], [8.346, 4.826, 5.082], [10.227, 6.826, 17.355], [3.408, 5.418, 21.108], [10.406, 0.167, 21.105], [8.727, 1.532, 19.178], [6.906, 7.945, 20.918], [8.638, 6.835, 19.332], [10.45, 1.598, 17.153], [3.464, 8.199, 18.746], [5.152, 6.776, 19.303], [0.038, 9.608, 17.165], [1.562, 1.558, 19.29], [10.408, 3.944, 22.494], [5.304, 9.344, 18.633], [8.656, 2.65, 22.865], [10.28, 4.345, 17.123], [1.657, 1.281, 21.388], [5.219, 4.051, 18.868], [5.156, 7.903, 22.873], [3.408, 3.943, 22.49], [8.133, 0.092, 15.324], [5.159, 1.28, 21.388], [4.12, 7.167, 17.144], [1.786, 6.826, 19.006], [3.331, 4.606, 17.315], [3.406, 2.692, 20.904], [8.762, 0.343, 17.188], [5.082, 1.594, 19.244], [1.661, 5.09, 22.924], [3.407, 0.165, 21.102], [8.657, 6.536, 21.405], [1.656, 2.65, 22.858], [8.657, 4.079, 19.156], [1.478, 5.563, 17.39], [8.657, 10.347, 22.922], [10.408, 5.42, 21.112], [6.842, 8.027, 18.845], [10.406, 9.2, 22.5], [1.616, 0.292, 17.72], [1.99, 6.642, 15.711], [5.157, 2.649, 22.86], [10.4, 2.695, 20.907], [8.638, 5.494, 17.744], [5.158, 5.089, 22.923], [10.355, 8.251, 18.714], [10.398, 7.947, 20.919], [8.654, 7.904, 22.88], [1.659, 9.33, 19.116], [6.906, 2.693, 20.905], [5.187, 0.553, 15.497], [8.656, 1.283, 21.39], [6.93, 2.83, 18.769], [5.159, 6.532, 21.401], [6.908, 3.942, 22.493], [6.873, 1.297, 17.428], [6.987, 6.753, 17.315], [7.076, 4.21, 17.144], [4.913, 0.495, 17.458], [3.407, 9.198, 22.497], [6.909, 5.418, 21.11], [1.658, 10.345, 22.919], [10.366, 2.921, 18.76], [5.156, 10.345, 22.919], [1.654, 7.904, 22.872], [8.659, 5.091, 22.926], [5.267, 5.438, 17.336], [3.357, 3.12, 18.797], [6.907, 9.198, 22.499], [1.545, 4.083, 18.981], [1.657, 6.533, 21.402], [6.908, 0.165, 21.105], [3.405, 7.943, 20.916], [8.425, 9.266, 18.47], [5.609, 8.298, 14.738], [3.63, 7.732, 15.088], [3.985, 7.792, 11.532], [6.226, 10.197, 14.036], [3.239, 1.696, 17.343], [0.709, 0.648, 13.783], [8.375, 3.291, 14.431], [5.046, 5.393, 15.234], [3.227, 9.614, 17.111]]}, "structure_after_r2SCAN": {"cell_angstrom": [10.5, 10.5, 28.0], "elements": "O Si Si Si O O O Si O O O Si Si O Si O Si Si Si O Si O O Si O O O Si Si O O O O O Si O O Si O O Si O O O O Si O O Si O O O O Si O Si O O O Si Si O O Si O O O O O O O O O O O O O O O Hf O O O Hf O O O Hf O O Hf O Hf O O O O Hf O O O Hf O O Hf O O Hf Hf Hf O O O Hf O Hf O O O O O Hf Hf Hf Hf O O O Hf Hf O O Hf O O O Hf Hf Hf O Hf O O O O Ce O Ce O Cs Cs O O", "tags": "001111000001101110010001101001100011101001111100110101001111100011011110122121111112121212212111211222211221211221212212121221111222122211212221111111111", "positions_angstrom": [[3.377, 3.662, 5.752], [4.443, 4.417, 6.736], [7.156, 6.583, 8.897], [4.395, 2.428, 12.209], [7.616, 7.135, 12.02], [1.455, 6.718, 11.695], [4.053, 10.207, 8.2], [3.452, 9.07, 7.198], [10.32, 10.194, 5.565], [0.429, 7.787, 6.848], [9.6, 4.135, 7.063], [3.36, 9.295, 11.873], [4.654, 0.346, 9.526], [0.727, 4.237, 5.108], [4.782, 4.874, 13.644], [3.606, 1.573, 9.591], [0.786, 8.061, 11.068], [1.226, 7.245, 8.197], [0.24, 4.218, 8.182], [4.462, 3.293, 13.605], [5.361, 7.169, 6.68], [0.87, 9.965, 8.02], [9.397, 2.346, 5.074], [8.303, 8.274, 11.086], [0.902, 1.227, 9.854], [4.699, 8.564, 6.293], [8.138, 2.059, 10.656], [9.644, 3.925, 5.476], [10.428, 0.563, 8.695], [1.8, 9.3, 11.349], [9.021, 0.043, 9.312], [4.219, 6.012, 6.613], [7.773, 5.666, 7.708], [6.551, 6.678, 5.688], [2.238, 1.984, 10.401], [4.649, 3.516, 10.972], [9.966, 3.762, 9.536], [0.819, 9.331, 6.52], [5.558, 1.341, 12.299], [2.749, 7.837, 8.035], [1.814, 3.294, 5.954], [8.168, 7.688, 9.565], [2.835, 1.824, 11.943], [3.417, 9.772, 13.386], [6.125, 5.154, 12.755], [3.041, 6.354, 11.636], [6.019, 4.172, 6.343], [0.948, 5.666, 8.293], [7.725, 0.579, 10.177], [6.264, 0.62, 9.434], [9.992, 1.498, 7.442], [9.826, 8.432, 11.649], [1.41, 1.772, 5.544], [3.691, 4.173, 9.816], [2.364, 9.515, 6.069], [7.235, 5.285, 6.198], [3.436, 5.526, 12.957], [2.191, 3.573, 10.085], [0.557, 7.85, 9.515], [9.289, 3.261, 10.962], [7.171, 5.596, 11.616], [4.112, 3.984, 8.26], [5.928, 7.349, 8.208], [10.37, 1.303, 5.86], [6.567, 5.682, 10.11], [10.273, 2.777, 12.073], [1.483, 3.366, 7.552], [7.627, 9.784, 11.272], [4.379, 9.891, 10.791], [8.4, 4.555, 11.549], [3.518, 5.744, 10.228], [8.346, 4.826, 5.082], [10.121, 7.24, 17.046], [3.301, 5.858, 20.815], [10.299, 0.606, 20.812], [8.621, 1.947, 18.897], [6.799, 8.385, 20.625], [8.547, 7.246, 19.036], [10.337, 2.013, 16.877], [3.36, 8.624, 18.445], [5.047, 7.202, 19.003], [-0.048, 10.015, 16.899], [1.473, 2.005, 18.999], [10.3, 4.384, 22.201], [5.235, 9.748, 18.298], [8.548, 3.09, 22.572], [10.168, 4.752, 16.826], [1.55, 1.72, 21.095], [5.11, 4.461, 18.645], [5.049, 8.342, 22.581], [3.301, 4.382, 22.198], [8.1, 0.378, 15.101], [5.052, 1.719, 21.095], [3.942, 7.536, 16.848], [1.662, 7.27, 18.683], [3.23, 5.003, 17.074], [3.298, 3.131, 20.612], [8.672, 0.749, 16.979], [4.986, 2.002, 18.944], [1.554, 5.53, 22.632], [3.3, 0.604, 20.809], [8.55, 6.976, 21.112], [1.549, 3.09, 22.566], [8.556, 4.499, 18.866], [1.368, 5.966, 17.078], [8.55, 10.786, 22.629], [10.301, 5.86, 20.82], [6.754, 8.446, 18.564], [10.299, 9.639, 22.208], [1.524, 0.707, 17.462], [1.866, 6.873, 15.315], [5.05, 3.088, 22.567], [10.292, 3.135, 20.614], [8.53, 5.914, 17.458], [5.05, 5.529, 22.631], [10.28, 8.647, 18.426], [10.291, 8.386, 20.626], [8.547, 8.343, 22.587], [1.554, 9.765, 18.863], [6.799, 3.133, 20.612], [5.182, 0.773, 15.225], [8.549, 1.723, 21.098], [6.819, 3.241, 18.485], [5.052, 6.971, 21.109], [6.801, 4.382, 22.2], [6.792, 1.726, 17.125], [6.872, 7.17, 17.039], [6.954, 4.622, 16.897], [4.808, 0.898, 17.149], [3.3, 9.638, 22.204], [6.802, 5.858, 20.817], [1.551, 10.785, 22.626], [10.263, 3.356, 18.473], [5.049, 10.785, 22.627], [1.547, 8.343, 22.579], [8.552, 5.531, 22.633], [5.161, 5.835, 17.149], [3.24, 3.52, 18.509], [6.8, 9.637, 22.207], [1.423, 4.518, 18.688], [1.55, 6.972, 21.109], [6.801, 0.605, 20.812], [3.298, 8.383, 20.624], [8.34, 9.674, 18.214], [5.608, 8.47, 14.455], [3.618, 7.823, 14.721], [3.842, 7.728, 11.919], [6.291, 10.35, 13.849], [3.146, 2.114, 17.039], [0.544, 0.558, 13.644], [8.547, 3.52, 14.41], [4.937, 5.616, 15.05], [3.129, 10.048, 16.895]]}, "run_times": ["melt and quench of 2 cells with the learned potential PET-MAD, 64 runs (153 atoms): 3,071 to 5,132 s each on 4 vCPUs (AMD EPYC, Intel Xeon).", "r²SCAN relaxation, 125 runs (153 atoms): 310 to 4,930 s each on 16 vCPUs (AMD EPYC, Intel Xeon).", "HSE06 single point, 4 runs (153 atoms): 398 to 984 s each on 16 vCPUs (AMD EPYC, Intel Xeon).", "r²SCAN relaxation, with no result as it passed its time limit: 21,604 s on 16 vCPUs (AMD EPYC)."]}